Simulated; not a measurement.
{"formula": "MnSO3", "space_group": "P2_1/c", "property": "refractive index and optical absorption", "method": {"name": "r²SCAN+U by independent particles, moved to HSE06's gap, without excitons, local fields, phonons or spin–orbit coupling", "program": "dft", "known_error": "We have no test on magnets, and in our tests on 54 other crystals with direct gaps over 1.2 eV, it missed the refractive index measured below the gap by 3% on average."}, "notes": ["In a magnet one shift for all transitions is crude, and those within an ion's own shell, which colour many such crystals, are missing.", "The onsets share the error of HSE06's gap. We have no test on such salts of divalent manganese, and in our tests on ten ionic halides without moments, to which it gave 4 to 6 eV, HSE06 was 1.1 to 2.6 eV narrower than the measured band gap.", "The remaining notes are on the crystal's structure and ground state.", "In our tests on oxides of divalent Mn or Ni, the gap in r²SCAN with a U was mostly too narrow, by up to 1.8 eV.", "r²SCAN+U can choose the wrong magnetic order, or give one to a crystal that really has none."], "structure": {"cell": {"a": 5.439, "b": 12.251, "c": 8.271, "beta": 100.74}, "sites": [["Mn", "4e", 0.1136, 0.2452, 0.1551], ["Mn", "4e", 0.3308, 0.5784, 0.1167], ["S", "4e", 0.0833, 0.5206, 0.7435], ["S", "4e", 0.4821, 0.6752, 0.5121], ["O", "4e", 0.0276, 0.5955, 0.2602], ["O", "4e", 0.0948, 0.079, 0.6578], ["O", "4e", 0.2683, 0.7396, -0.002], ["O", "4e", 0.2777, 0.2413, 0.9213], ["O", "4e", 0.3308, 0.5166, 0.8686], ["O", "4e", 0.4732, 0.1588, 0.1653]], "relaxed_in": "r²SCAN+U (U = 1.7 eV on Mn)", "starting_structure": "a measured one from the Crystallography Open Database"}, "values": {"refractive_index_at_long_wavelengths": 1.75, "electronic_permittivity": 3.06, "refractive_index_at_589_nm": 1.77, "refractive_index_at_589_nm_by_polarisation": {"along c": 1.74, "along b": 1.75, "perpendicular to the bc plane": 1.82}, "birefringence_at_long_wavelengths": 0.071, "birefringence_at_589_nm": 0.075, "abbe_number": 45, "onset_of_direct_absorption_at_1_per_μm_eV": 5.65, "onset_above_band_gap_eV": 0.05, "onset_of_direct_absorption_at_10_per_μm_eV": 6.23, "direct_absorption_at_589_nm_per_μm": 0, "efficiency_of_an_ideal_solar_cell_0.5_μm_thick_by_direct_absorption_percent": 0.0}, "ground_state": {"method": "r²SCAN+U", "program": "dft", "energy_above_hull_meV_per_atom": 93, "magnetic_order": "antiferromagnetic"}, "notes_on_the_results": {"notes": ["Every transition is moved up by 1.06 eV, which makes the least direct gap 5.60 eV, as in HSE06. That is also its band gap.", "The transition across r²SCAN+U's least direct gap is forbidden or nearly so: its Kane energy 2|p|²/m is under 0.01 eV. The first transition at that point whose mean Kane energy is 1 eV or more lies 1.15 eV higher.", "Some polarisation reaches 1 per μm at 5.63 eV, and at 5.82 eV all of them do, a spread of 0.19 eV. The first polarisation lies at 31° from a and the last at 27° from c, 84° apart.", "Up to 13 eV, the mean ε₂, smoothed by 0.1 eV, has a peak of 3.5 at 8.0 eV."]}, "run_times": {"this_property": ["HSE06 single point with band energies (80 atoms, 4 k-points, bands at 1 k-point, spin-polarised): 74 s on 32 vCPUs (AMD EPYC).", "r²SCAN+U single point with independent-particle optics (80 atoms, 40 k-points, 10-point k-mesh for the optics, 625 bands, k·p interpolation between the k-points, spin-polarised): 4.9 min on 16 vCPUs (AMD EPYC).", "r²SCAN+U single point with independent-particle optics (80 atoms, 40 k-points, 1 k-point for the optics, 227 empty bands, spin-polarised): 7.1 min on 16 vCPUs (AMD EPYC).", "Together these used 3.9 vCPU-hours."]}}